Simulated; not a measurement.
{"formula": "RhPt2Ag", "space_group": "R-3m", "property": "magnetic ground state among collinear orders", "method": {"name": "r²SCAN", "program": "dft", "known_error": "On metals with no moment on V to Ni or in an f shell in our tests, it told rightly whether a magnet has a net moment or is an antiferromagnet in 4 of 7, gave moments to 7 of 18 that have no magnetic order, and made weak magnets' moments several times too large. Its competing phases and elements may have used any of our builds. Put on one zero, their energies agreed within 0.13 meV per atom in nine of ten, but about one magnetic run in fifty ended in another state."}, "notes": ["The moments are spins alone, and a site's is that within a sphere whose radius is about 0.4 of its atom's shortest bond.", "The values with spin–orbit coupling rest on a further run, with no atom moved and the spins started along c. All the others leave it out.", "The magnetic orders were compared without spin–orbit coupling, which is strong on Rh, and can change which is lowest.", "r²SCAN can give a metal moments that are too large, or that the real one lacks, and can choose the wrong order."], "caution": "Some of these results are doubtful; see the notes after them.", "values": {"magnetic_order": "ferromagnetic", "kind_of_order_is_decided_in_this_method": true, "net_moment_μB_per_formula_unit": 1.0, "magnetisation_T": 0.19, "site_moments_μB": {"Rh": 0.67, "Pt": 0.18}, "spin_polarisation_at_fermi_level_percent": -5, "with_spin_orbit": {"sizes_of_spin_moments_μB": {"Rh": 0.43, "Pt": 0.11}, "net_spin_moment_μB_per_formula_unit": 0.63}, "without_it_on_the_same_k_points": {"sizes_of_spin_moments_μB": {"Rh": 0.72, "Pt": 0.2}, "net_spin_moment_μB_per_formula_unit": 1.09}, "list_of_orders": [{"order": "parallel spins (0.9 μB on Rh)", "energy_meV_per_magnetic_atom": 0}, {"order": "spins opposed in none of the Rh–Rh pairs at 2.76 Å and all at 9.41 Å (0.5 μB on Rh)", "energy_meV_per_magnetic_atom": 8.0}, {"order": "no moments", "energy_meV_per_magnetic_atom": 15.1}, {"order": "spins opposed in 1/3 of the Rh–Rh pairs at 2.76 Å and 5/6 at 9.41 Å (0.4 μB on Rh)", "energy_meV_per_magnetic_atom": 18.5}]}, "structure": {"cell": {"a": 2.76, "c": 27.851}, "sites": [["Rh", "3a", 0, 0, 0], ["Pt", "6c", 0, 0, 0.2531], ["Ag", "3b", 0, 0, 0.5]], "relaxed_in": "r²SCAN", "starting_structure": "a calculated one from the Alexandria database"}, "ground_state": {"method": "r²SCAN", "program": "dft", "energy_above_hull_meV_per_atom": 50}, "notes_on_the_results": {"notes": ["By their coarse meshes of k-points, the list's energies can be several meV off.", "The polarisation is averaged over about 0.1 eV, and is negative since it favours the minority spin.", "This is the lowest state found from eight collinear starts. The list's distances and energies, per Rh, are from rougher runs with fewer k-points, on the structure relaxed from parallel spins. With the two compared states relaxed and with the full k-points, the best other state lies 4.5 meV per Rh higher."]}}